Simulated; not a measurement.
{"formula": "AuInS2", "space_group": "R-3m", "property": "refractive index and optical absorption", "method": {"name": "r²SCAN by independent particles, moved to HSE06's gap, without excitons, local fields, phonons or spin–orbit coupling", "program": "dft", "known_error": "In our tests on 54 crystals with direct gaps over 1.2 eV, it missed the refractive index measured below the gap by 3% on average, while Abbe numbers were about a quarter too high, and absorption near the edge was often only half the measured."}, "notes": ["If p, d or f levels of Au form a band edge, spin–orbit coupling mixes them, which can brighten a weak or forbidden transition, though not one that parity forbids, and can shrink the spread between polarisations.", "The onsets share the error of HSE06's gap. In our tests on 150 semiconductors to which it gave 1 to 4 eV, HSE06 missed the measured gap by 0.3 eV on average, and was up to about 1 eV too narrow in ionic ones.", "The remaining notes are on the crystal's structure and ground state.", "The gap in r²SCAN is typically 20 to 30% too narrow, by our tests."], "caution": "Some of these results are doubtful; see the notes after them.", "structure": {"cell": {"a": 3.882, "c": 21.91}, "sites": [["Au", "3a", 0, 0, 0], ["In", "3b", 0, 0, 0.5], ["S", "6c", 0, 0, 0.1042]], "relaxed_in": "r²SCAN", "starting_structure": "a calculated one from the Open Quantum Materials Database"}, "values": {"refractive_index_at_long_wavelengths": 2.57, "electronic_permittivity": 6.62, "refractive_index_at_589_nm": 2.77, "refractive_index_at_589_nm_by_polarisation": {"across c": 2.65, "along c": 3.0}, "birefringence_at_long_wavelengths": 0.34, "birefringence_at_589_nm": 0.359, "abbe_number": null, "onset_of_direct_absorption_at_1_per_μm_eV": 2.67, "onset_above_band_gap_eV": 0.85, "onset_of_direct_absorption_at_10_per_μm_eV": 3.34, "direct_absorption_at_589_nm_per_μm": 0.042, "efficiency_of_an_ideal_solar_cell_0.5_μm_thick_by_direct_absorption_percent": 8.6}, "ground_state": {"method": "r²SCAN", "program": "dft", "energy_above_hull_meV_per_atom": 0, "magnetic_order": "none"}, "notes_on_the_results": {"notes": ["Every transition is moved up by 0.57 eV, which makes the least direct gap 2.06 eV, as in HSE06. The band gap in HSE06 is 1.82 eV, and without phonons nothing is absorbed between the two.", "The transition across r²SCAN's least direct gap, at Γ, is forbidden or nearly so: its Kane energy 2|p|²/m is under 0.01 eV. The first transition at that point whose mean Kane energy is 1 eV or more lies 1.21 eV higher.", "Direct absorption that is under 1 per μm, but can still matter in a thick piece, begins at the least direct gap of 2.06 eV.", "Some polarisation reaches 1 per μm at 2.56 eV, and at 3.00 eV all of them do, a spread of 0.44 eV. By axis, it is first reached at 2.56 eV across c and 3.00 eV along c.", "Up to 9 eV, the mean ε₂, smoothed, has peaks of 9.6 at 5.0 eV and 10 at 6.1 eV.", "Light of 589 nm lies above the direct gap, so the index there is the real part of a complex one, which we haven't tested and which can change fast with the wavelength. The mean index rises by 0.1728 from 656 to 486 nm, for an Abbe number of 10.3, which doesn't count, since the crystal absorbs at or near those wavelengths.", "Sunlight (AM1.5G) offers 19.1 mA/cm² above the band gap of 1.82 eV, of which a film 500 nm thick on a mirror, with no reflection at its front, absorbs 6.3 by direct transitions. With only the radiative loss of a perfect absorber with that gap, a film's efficiency would be 8.6%.", "Spin–orbit coupling, which is left out, narrows the least direct gap by 0.11 eV, and may move the onsets by as much."]}, "run_times": {"this_property": ["HSE06 single point with band energies (4 atoms, 196 k-points, bands at 3 k-points): 11 s on 16 vCPUs (AMD EPYC).", "r²SCAN single point with independent-particle optics, 2 runs (4 atoms, 196 k-points): 5 s (1 k-point for the optics, 7 empty bands) and 33 s (19 empty bands) on 4 vCPUs (AMD EPYC).", "Together these used 5.5 vCPU-minutes."]}}